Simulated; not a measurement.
{"formula": "Co2NiSi", "space_group": "I-4m2", "property": "magnetic ground state among collinear orders", "method": {"name": "r²SCAN", "program": "dft", "known_error": "On metals of V to Ni other than oxides and halides in our tests, it told rightly whether a magnet has a net moment or is an antiferromagnet in 82 of 96, made strong magnets' net moments 14% too large on average, and gave moments to 13 of 22 that have no magnetic order. Its competing phases and elements may have used any of our builds. Put on one zero, their energies agreed within 0.13 meV per atom in nine of ten, but about one magnetic run in fifty ended in another state."}, "notes": ["The moments are spins alone, and a site's is that within a sphere whose radius is about 0.4 of its atom's shortest bond.", "A label such as Co1 counts that element's sites, in the structure's order.", "Moments that are too large can reverse the polarisation's sign, as they do in iron.", "r²SCAN puts the magnetic metals Cr, Fe and Co too low in energy beside many of their compounds, so one that has been made can seem unstable, most of all where that element is among its competing phases.", "In our tests r²SCAN made most magnetic metals' net moments too large, a few by over half. A weak moment can be several times too large, and even a large one may not be real."], "caution": "Some of these results are doubtful; see the notes after them.", "values": {"magnetic_order": "ferromagnetic", "kind_of_order_is_decided_in_this_method": true, "net_moment_μB_per_formula_unit": 2.7, "magnetisation_T": 0.75, "site_moments_μB": {"Co1": 1.19, "Co2": 1.54, "Ni": 0.23, "Si": -0.05}, "spin_polarisation_at_fermi_level_percent": -35, "list_of_orders": [{"order": "parallel spins", "energy_meV_per_magnetic_atom": 0}, {"order": "spins opposed in 1/4 of the Co1–Co2 pairs at 2.43 Å, half of the Co1–Co1 pairs at 4.16 Å and 1/4 of the Co1–Co2 pairs at 5.27 Å", "energy_meV_per_magnetic_atom": 76}, {"order": "spins opposed in 1/4 of the Co1–Co2 pairs at 2.43 Å, half of the Co1–Co1 pairs at 4.16 Å and 3/4 of the Co1–Co2 pairs at 5.27 Å", "energy_meV_per_magnetic_atom": 78}]}, "structure": {"cell": {"a": 3.561, "c": 6.63}, "sites": [["Co", "2a", 0, 0, 0], ["Co", "2c", 0, 0.5, 0.25], ["Ni", "2b", 0, 0, 0.5], ["Si", "2d", 0, 0.5, 0.75]], "relaxed_in": "r²SCAN", "starting_structure": "a calculated one from the Alexandria database"}, "ground_state": {"method": "r²SCAN", "program": "dft", "energy_above_hull_meV_per_atom": 75}, "notes_on_the_results": {"notes": ["By their coarse meshes of k-points, the list's energies can be several meV off.", "The polarisation is averaged over about 0.1 eV, and is negative since it favours the minority spin.", "This is the lowest state found from 11 collinear starts. The list's distances and energies, per Co, are from rougher runs with fewer k-points, on the structure relaxed from parallel spins. With the two compared states relaxed and with the full k-points, the best other state (spins opposed in 1/4 of the Co1–Co2 pairs at 2.43 Å, half of Co1–Co1 at 4.16 Å and 3/4 of Co1–Co2 at 5.27 Å) lies 65 meV per Co higher. The list leaves out further states, from +117 up."]}}